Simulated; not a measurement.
{"material": "amorphous SiO₂/largely crystalline HfO₂ with an oxide layer of 75% W and 25% Mo", "family": "dipole layers between amorphous silica and largely crystalline hafnia", "design": {"dopant": "W", "codopant": "Mo", "share": 25}, "added_cations_1e14_per_cm2": {"Mo": 1.81, "W": 5.44}, "method": "Learned potentials made this structure. NEP89 quenched the two films, and PET-MAD relaxed them, and then, with every mass set to 25 u, melted the middle of the stack at 5000 K, held it at 3200 K for 4.5 ps, cooled it to 1400 K in 9 ps and then to 100 K, and relaxed it. r²SCAN at 500 eV (PAW, Γ point, dipole correction) then relaxed it for up to 12 steps, towards 0.12 eV/Å. Atoms tagged 0 stayed where the potentials put them, and those tagged 2 moved as one body. The undoped stacks' and crystalline oxides' values were calculated beforehand in the DFT code, with the same PAW files. A threshold shift is the vacuum step of a blank, which is the same stack with a layer of HfO₂, less this stack's.", "check_against_measurements": "This method missed its check: for six elements, differences between mean shifts were 0.32 V off, where 0.25 was allowed and predicting no change gives 0.44. That supports a large change's direction, and not its size. The other quantities are unchecked. No measured shift was compared for Mo. No measured shift was compared for W.", "limits": "There is no silicon channel, gate metal or fixed charge, and the layer was put at the interface by hand. The potentials have no explicit long-range electrostatics. PET-MAD's energies favour large dipoles more than r²SCAN's do, so it probably exaggerates differences between layers. The slab's free faces can set its gap. The melt's height is fixed by an assumed volume for each oxide, which the added thickness mostly repeats.", "note": "This is one small glass. Its step scatters from glass to glass by 0.6 to 1.2 V, depending on the layer, so only the mean of many is a prediction. A state's shares are as the DFT code divides it among the atoms, and another division would give other shares.", "zero_of_the_shifts": "The blank only adds HfO₂ to HfO₂, which should shift nothing, yet its vacuum step lies 0.26 ± 0.05 V from that of the stack with no layer, for an unknown cause. So the zero of these shifts is unsure by about that much, and those from the blank were mostly more negative than the measured ones. This layer's mean shift is negative from the blank and positive from the stack with no layer, so the calculation doesn't show which way it moves a threshold.", "threshold_shift_of_all_cells_V": {"mean": -0.197, "standard_error": 0.074, "cells": 125, "mean_from_the_stack_with_no_layer": 0.069}, "r2SCAN": {"vacuum_step_hafnia_less_silica_eV": -2.584, "slab_gap_eV": 1.961, "highest_filled_state_shares": {"Si": 0.04, "O": 0.96, "Hf": 0.0, "W": 0.0, "Mo": 0.0}, "lowest_empty_state_shares": {"Si": 0.0, "O": 0.38, "Hf": 0.02, "W": 0.03, "Mo": 0.57}, "threshold_shift_V": 1.111, "largest_force_left_eV_per_angstrom": 0.126, "dopants": {"Mo": {"effective_coordination_number": 3.52, "oxygen_bond_angstrom": 1.771, "share_of_its_oxygens_on_Si": 0.0, "share_of_its_oxygens_on_Hf": 0.5}, "W": {"effective_coordination_number": 4.14, "oxygen_bond_angstrom": 1.819, "share_of_its_oxygens_on_Si": 0.17, "share_of_its_oxygens_on_Hf": 0.29}}, "Si_O_Si_bridges": 46, "oxygens_on_one_Si": 4, "O_O_bonds": 0}, "structure_from_the_learned_potentials": {"cell_angstrom": [10.5, 10.5, 31.0], "elements": "Si Si O O O O O Si O O Si O O O Si O O O Si O O Si Si O O O O Si O O O O Si O Si O Si O Si O O O O O Si O Si Si Si O O Si Si O O O O O O Si O O O O O Si O Si Si O Si O O O O Hf O Hf Hf Hf O O O O O O Hf Hf Hf O O O Hf Hf Hf O O O O O Hf O O O O Hf Hf O O Hf O Hf O O O Hf Hf O O O Hf Hf O O Hf O Hf Hf O Hf O Hf O O O O O O O O O O O O O W O O O W O O O O W O O O O Mo O O W O O O O O O O O W Mo O W O", "tags": "00011101010000001100100100011011000111101101111110000000010110110001011022212212211211211212211211212222111122221212121212111122212211111111222211111111111111111111111111111111", "positions_angstrom": [[7.484, 8.54, 6.348], [7.099, 0.85, 6.336], [1.597, 6.34, 6.006], [5.592, 0.832, 12.042], [6.134, 3.596, 12.389], [8.256, 0.106, 11.766], [4.735, 9.194, 9.014], [1.966, 9.198, 11.787], [6.748, 2.186, 5.47], [10.129, 1.826, 11.396], [2.865, 2.581, 6.473], [6.34, 3.605, 7.581], [8.898, 7.745, 6.395], [1.711, 3.65, 6.036], [1.023, 4.974, 6.647], [5.766, 0.5, 7.236], [2.037, 4.918, 12.415], [8.279, 4.868, 11.986], [5.43, 6.338, 6.111], [4.28, 2.982, 5.833], [7.51, 2.412, 10.752], [6.027, 9.98, 8.487], [9.657, 0.68, 8.167], [10.038, 4.43, 10.023], [5.428, 6.012, 7.727], [2.886, 7.628, 7.962], [1.308, 4.886, 8.249], [3.394, 4.028, 12.243], [1.052, 6.446, 10.604], [9.919, 5.189, 6.455], [6.661, 0.242, 9.721], [5.935, 3.298, 15.011], [6.574, 5.019, 8.363], [10.076, 2.051, 8.961], [5.82, 3.424, 6.04], [1.635, 2.909, 10.266], [6.968, 0.903, 11.153], [3.428, 2.422, 12.655], [1.256, 6.326, 12.217], [6.456, 7.503, 5.682], [3.759, 1.362, 10.272], [1.369, 4.085, 20.02], [7.07, 8.876, 7.896], [1.922, 7.773, 12.608], [7.181, 3.927, 11.223], [6.6, 4.763, 9.949], [5.777, 4.337, 13.782], [3.973, 1.076, 11.875], [9.755, 0.236, 11.116], [3.097, 2.569, 8.072], [2.08, 8.963, 5.876], [1.762, 10.338, 6.707], [2.645, 7.499, 6.358], [8.332, 1.097, 7.356], [2.472, 10.2, 8.15], [7.482, 9.965, 5.536], [10.321, 6.966, 8.406], [2.486, 8.785, 10.314], [4.007, 6.961, 5.668], [0.412, 5.691, 9.36], [3.07, 10.29, 12.335], [2.395, 1.121, 5.952], [9.594, 10.251, 9.518], [3.816, 3.967, 10.61], [0.201, 0.15, 7.036], [9.241, 6.435, 7.285], [7.943, 5.784, 7.976], [0.046, 2.869, 10.219], [3.154, 8.936, 8.884], [0.449, 9.814, 11.73], [3.118, 2.747, 9.703], [5.884, 4.93, 5.384], [5.543, 4.122, 23.6], [5.545, 7.622, 23.593], [8.07, 0.629, 23.794], [10.477, 7.62, 21.509], [8.068, 7.627, 23.791], [4.286, 0.622, 25.177], [5.349, 0.615, 21.476], [9.536, 4.124, 25.189], [2.816, 7.619, 23.784], [4.278, 4.803, 13.388], [4.812, 5.006, 17.25], [0.296, 0.635, 23.596], [1.396, 5.913, 21.892], [9.379, 5.844, 21.682], [4.288, 4.12, 25.183], [7.985, 2.263, 20.164], [2.695, 9.357, 20.33], [5.576, 2.374, 25.557], [6.13, 2.575, 17.439], [0.292, 4.122, 23.606], [9.536, 7.625, 25.178], [7.95, 5.96, 20.108], [10.444, 4.117, 21.463], [3.137, 2.368, 25.612], [1.409, 9.39, 21.946], [9.232, 0.583, 19.7], [0.328, 9.377, 25.54], [6.711, 0.601, 20.005], [1.705, 9.373, 24.073], [0.294, 7.621, 23.595], [2.82, 0.625, 23.787], [3.138, 9.37, 25.598], [6.689, 5.74, 21.816], [0.069, 0.594, 21.448], [5.266, 4.17, 21.52], [8.698, 3.15, 15.248], [8.387, 5.88, 25.611], [9.54, 0.626, 25.18], [5.547, 0.632, 23.598], [1.7, 2.372, 24.086], [8.92, 4.09, 19.919], [5.576, 9.373, 25.545], [1.534, 0.7, 20.034], [6.952, 5.875, 24.082], [2.589, 2.439, 20.265], [8.068, 4.126, 23.803], [6.794, 5.572, 13.996], [3.138, 5.875, 25.608], [5.24, 7.621, 21.5], [6.955, 9.377, 24.081], [1.404, 2.388, 21.96], [5.415, 10.363, 17.343], [7.909, 9.316, 20.244], [6.716, 2.44, 21.853], [4.285, 7.62, 25.172], [1.7, 5.87, 24.085], [8.389, 9.376, 25.609], [2.598, 5.966, 20.204], [0.327, 5.877, 25.557], [6.952, 2.376, 24.088], [4.126, 5.833, 21.734], [7.732, 6.278, 17.98], [0.277, 1.209, 16.848], [4.146, 9.447, 21.755], [6.658, 9.399, 21.952], [6.604, 7.652, 20.063], [9.102, 7.6, 20.012], [9.201, 9.422, 16.04], [8.388, 2.375, 25.616], [5.576, 5.874, 25.549], [0.328, 2.372, 25.56], [2.817, 4.121, 23.8], [8.273, 1.396, 17.4], [1.523, 1.714, 15.578], [3.872, 4.252, 19.831], [2.933, 9.347, 18.148], [9.382, 9.425, 21.692], [8.095, 7.565, 16.766], [3.104, 0.799, 16.143], [8.019, 7.627, 12.576], [2.272, 6.306, 18.16], [10.147, 7.05, 17.426], [8.484, 6.21, 13.35], [6.342, 3.982, 19.671], [0.357, 9.471, 18.209], [3.564, 2.374, 18.204], [7.249, 0.837, 14.843], [1.249, 7.711, 17.614], [4.148, 2.369, 21.564], [9.385, 2.284, 21.624], [9.464, 10.417, 17.467], [3.811, 7.636, 20.06], [8.124, 9.117, 18.153], [0.998, 1.197, 14.044], [8.723, 6.756, 15.197], [10.343, 6.186, 13.025], [6.551, 7.972, 16.206], [1.729, 8.092, 16.049], [1.775, 3.407, 15.547], [4.999, 3.682, 18.272], [3.88, 0.331, 17.768], [4.022, 0.498, 19.747], [7.345, 2.241, 15.797], [1.32, 7.733, 19.986]]}, "structure_after_r2SCAN": {"cell_angstrom": [10.5, 10.5, 31.0], "elements": "Si Si O O O O O Si O O Si O O O Si O O O Si O O Si Si O O O O Si O O O O Si O Si O Si O Si O O O O O Si O Si Si Si O O Si Si O O O O O O Si O O O O O Si O Si Si O Si O O O O Hf O Hf Hf Hf O O O O O O Hf Hf Hf O O O Hf Hf Hf O O O O O Hf O O O O Hf Hf O O Hf O Hf O O O Hf Hf O O O Hf Hf O O Hf O Hf Hf O Hf O Hf O O O O O O O O O O O O O W O O O W O O O O W O O O O Mo O O W O O O O O O O O W Mo O W O", "tags": "00011101010000001100100100011011000111101101111110000000010110110001011022212212211211211212211211212222111122221212121212111122212211111111222211111111111111111111111111111111", "positions_angstrom": [[7.484, 8.54, 6.348], [7.099, 0.85, 6.336], [1.597, 6.34, 6.006], [5.6, 0.838, 12.071], [6.106, 3.662, 12.346], [8.251, 0.095, 11.778], [4.735, 9.194, 9.014], [1.971, 9.223, 11.783], [6.748, 2.186, 5.47], [10.086, 1.832, 11.385], [2.865, 2.581, 6.473], [6.34, 3.605, 7.581], [8.898, 7.745, 6.395], [1.711, 3.65, 6.036], [1.023, 4.974, 6.647], [5.766, 0.5, 7.236], [1.991, 4.914, 12.359], [8.318, 4.808, 11.976], [5.43, 6.338, 6.111], [4.28, 2.982, 5.833], [7.493, 2.397, 10.758], [6.027, 9.98, 8.487], [9.657, 0.68, 8.167], [10.072, 4.432, 10.037], [5.428, 6.012, 7.727], [2.886, 7.628, 7.962], [1.308, 4.886, 8.249], [3.37, 4.065, 12.174], [1.053, 6.484, 10.581], [9.919, 5.189, 6.455], [6.655, 0.232, 9.731], [5.922, 3.556, 14.932], [6.574, 5.019, 8.363], [10.076, 2.051, 8.961], [5.82, 3.424, 6.04], [1.642, 2.844, 10.285], [6.965, 0.887, 11.157], [3.462, 2.473, 12.645], [1.264, 6.354, 12.184], [6.456, 7.503, 5.682], [3.801, 1.385, 10.276], [1.185, 4.382, 19.721], [7.07, 8.876, 7.896], [1.935, 7.791, 12.604], [7.184, 3.915, 11.194], [6.604, 4.769, 9.947], [5.744, 4.532, 13.65], [3.988, 1.101, 11.875], [9.745, 0.238, 11.111], [3.097, 2.569, 8.072], [2.08, 8.963, 5.876], [1.762, 10.338, 6.707], [2.645, 7.499, 6.358], [8.332, 1.097, 7.356], [2.472, 10.2, 8.15], [7.482, 9.965, 5.536], [10.321, 6.966, 8.406], [2.497, 8.804, 10.323], [4.007, 6.961, 5.668], [0.416, 5.7, 9.35], [3.06, 10.332, 12.341], [2.395, 1.121, 5.952], [9.587, 10.252, 9.521], [3.791, 3.996, 10.558], [0.201, 0.15, 7.036], [9.241, 6.435, 7.285], [7.943, 5.784, 7.976], [0.052, 2.862, 10.218], [3.154, 8.936, 8.884], [0.452, 9.83, 11.736], [3.116, 2.74, 9.685], [5.884, 4.93, 5.384], [5.347, 4.408, 23.285], [5.349, 7.909, 23.278], [7.875, 0.915, 23.479], [10.316, 7.899, 21.191], [7.872, 7.913, 23.476], [4.091, 0.908, 24.862], [5.208, 0.921, 21.166], [9.34, 4.411, 24.874], [2.621, 7.905, 23.469], [4.233, 4.924, 13.276], [4.656, 5.228, 16.88], [0.1, 0.921, 23.281], [1.219, 6.216, 21.584], [9.206, 6.129, 21.356], [4.092, 4.406, 24.868], [7.869, 2.511, 19.65], [2.557, 9.641, 20.033], [5.38, 2.66, 25.242], [5.912, 2.751, 17.274], [0.096, 4.409, 23.291], [9.341, 7.912, 24.863], [7.786, 6.254, 19.762], [10.232, 4.387, 21.131], [2.941, 2.654, 25.297], [1.249, 9.661, 21.629], [9.144, 0.758, 19.381], [0.132, 9.663, 25.225], [6.595, 0.874, 19.725], [1.509, 9.659, 23.758], [0.098, 7.907, 23.28], [2.625, 0.912, 23.472], [2.942, 9.656, 25.283], [6.515, 6.029, 21.509], [-0.082, 0.863, 21.142], [5.132, 4.437, 21.2], [8.617, 3.907, 15.447], [8.191, 6.166, 25.296], [9.344, 0.912, 24.866], [5.351, 0.919, 23.283], [1.505, 2.659, 23.771], [8.748, 4.392, 19.58], [5.38, 9.66, 25.23], [1.41, 0.981, 19.735], [6.757, 6.161, 23.767], [2.401, 2.75, 19.955], [7.872, 4.412, 23.488], [6.738, 5.788, 13.797], [2.942, 6.161, 25.294], [5.07, 7.896, 21.195], [6.759, 9.663, 23.766], [1.207, 2.673, 21.65], [5.24, 10.584, 17.009], [7.743, 9.575, 19.976], [6.518, 2.74, 21.521], [4.089, 7.906, 24.857], [1.504, 6.156, 23.77], [8.193, 9.662, 25.294], [2.438, 6.253, 19.913], [0.131, 6.163, 25.242], [6.756, 2.662, 23.773], [3.951, 6.099, 21.416], [7.608, 6.645, 17.684], [0.011, 1.507, 16.45], [3.982, 9.742, 21.461], [6.477, 9.678, 21.654], [6.44, 7.937, 19.769], [8.951, 7.897, 19.704], [9.029, 9.69, 15.86], [8.193, 2.661, 25.301], [5.38, 6.16, 25.234], [0.132, 2.658, 25.244], [2.621, 4.408, 23.485], [8.194, 1.949, 17.504], [1.379, 1.999, 15.288], [3.692, 4.535, 19.509], [2.751, 9.592, 17.846], [9.22, 9.704, 21.425], [7.959, 7.934, 16.442], [2.946, 1.066, 15.86], [8.098, 7.583, 12.162], [2.158, 6.542, 17.853], [10.053, 7.375, 17.164], [8.483, 6.288, 13.159], [6.159, 4.329, 19.324], [0.212, 9.799, 17.905], [3.345, 2.622, 17.925], [7.718, 1.393, 14.808], [1.169, 7.969, 17.319], [3.96, 2.649, 21.226], [9.212, 2.532, 21.187], [9.332, 10.734, 17.282], [3.656, 7.917, 19.758], [7.913, 9.494, 17.893], [0.93, 1.525, 13.726], [8.625, 7.083, 14.938], [10.351, 6.216, 13.001], [6.412, 8.282, 15.863], [1.625, 8.356, 15.749], [1.636, 3.687, 15.308], [4.788, 3.953, 17.972], [3.725, 0.574, 17.474], [3.938, 0.723, 19.415], [7.404, 2.743, 15.802], [1.168, 8.023, 19.654]]}, "run_times": ["melt and quench of 2 cells with the learned potential PET-MAD, 64 runs (176 atoms): 2,081 to 5,469 s each on 4 vCPUs (AMD EPYC, Intel Xeon).", "r²SCAN relaxation, 127 runs (176 atoms): 154 to 815 s each on 16 vCPUs (AMD EPYC, Intel Xeon).", "HSE06 single point, 4 runs (176 atoms): 682 to 804 s each on 16 vCPUs (AMD EPYC, Intel Xeon)."]}